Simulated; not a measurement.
{"title": "HF splitting its H–F bond, from starts over Sr and O, on bare tetragonal SrTiO₃(001), SrO-ended", "sort": "an etchant's dissociation", "process": "chemical etching, by neutral molecules or atoms in a vacuum, with no ions, light or solvent", "equation": "the surface + HF(g) → F (on 2 Sr) + H (on 1 O)", "notation": "A star marks an atom that is bound to the rest of the solid, a dot a dangling bond, and (g) one molecule or atom in the gas.", "surface": "bare tetragonal SrTiO₃(001), SrO-ended.", "molecules": ["HF, hydrogen fluoride"], "series": [{"series": "A molecule parts over two of the surface's atoms (the proton's relay: none; the surface: bare tetragonal SrTiO₃(001), SrO-ended; the atoms to which its halves are drawn: Sr and O)", "what_changes": "the etchant", "here": "HF"}, {"series": "A molecule parts over two of the surface's atoms (the etchant: HF; the proton's relay: none; the atoms to which its halves are drawn: a cation and O)", "what_changes": "the surface and its site", "here": "bare tetragonal SrTiO₃(001), SrO-ended; Sr and O"}], "method": {"slab": "The slab was cut from the bulk crystal, with 5 planes, of which the lowest 2 are held. Its back is bare and relaxed. For this record DFT relaxed all but the 40 held atoms of the slab's 96 (Sr₂₄Ti₁₆O₅₆), in a periodic cell of 11.00 by 11.00 Å at 90° (1.21 nm²) that is 25 Å high.", "dft": "Plane-wave PAW DFT, with a cutoff of 570 eV (around which the plane waves fade out), a 2×2 mesh of k-points shifted from Γ by 0.5 and 0.5 of a step, Gaussian smearing of 0.01 eV and a dipole correction. Each gas is one molecule in a box, at the same cutoff. Structures were converged on r²SCAN+rVV10's own forces, to 0.03 eV/Å unless a doubt says otherwise, by our optimiser, in which a learned potential only chooses the next point. Each energy is then a single point with a search for lower electronic states, magnetic ones included. The values in HSE06-D3(BJ), rev-vdW-DF2, RPBE and ωB97M-V are such single points on r²SCAN+rVV10's structures, and not those methods' own minima or saddles. RPBE has no dispersion term, so can put a state that dispersion binds, as it does a large adsorbed molecule, far too high.", "search": "Paths were searched with the potential PET-MAD (PET-MAD-S 1.6, learned from r²SCAN without spin), with D3(BJ) added. From 4 choices of reacting atoms it relaxed 80 poses with the bonds half made, tried to climb from 5 of them to saddles, and drove the bonds from 10 other starts, and found 10 paths, repeats included. One of the lowest paths was then tried in DFT. A lower path, or another reaction altogether, may exist. Any barrier between the gas and the path's start wasn't searched for in DFT. Beside those counts, a second search from 25 new starts, with another learned potential, offered DFT no further path.", "zero_point_terms": "They are harmonic, from the vibrations of 8 atoms at and around the reacting bonds, with all the others held."}, "known_errors": ["This sort of step hasn't been checked against measurements. Where 17 saddles from the same search were set against experiments, mostly for small molecules on silicon and metals, r²SCAN+rVV10's energy from the gas was off by 0.38 eV on average (70% of their mean size), and too low in 16.", "In a random 44 steps with a whole barrier, a harder search from another seed moved that by a mean 0.04 eV (3%), and lowered no highest saddle by over 0.05 eV, but in two it found only a barrier 0.3 or 0.5 eV (5 or 48%) higher. Of eight with a partial or stray path, it lowered one by 1.05 eV (75% of those barriers' mean). Of 11 with no barrier, it gave a saddle in one. ", "Energies are electronic ones, extrapolated to no smearing, with no zero-point, thermal or entropy terms and no spin–orbit coupling. They hold for this slab and coverage, and the slab's size wasn't varied for this case."], "doubts": ["This slab is the plain cut of the crystal's low-temperature form, and leaves out any reconstruction of the real face."], "reacting_bonds": {"mechanism_searched": "The molecule's F is drawn towards Sr, but may end elsewhere. Its H is drawn towards O, but may end elsewhere.", "site_and_mechanism": "over two bonded atoms", "bonds_to_break": ["F97–H98"], "pairs_that_the_search_drew_together": ["Sr81–F97", "O94–H98"]}, "outcome": "No barrier was found along this path. DFT followed it downhill to the reacted state. It starts 0.17 eV below the reactants apart, with the gas's nearest atom 3.0 Å from one of the surface's.", "values": [{"quantity": "barrier from the path's start to its end", "definition": "No saddle was found, in r²SCAN+rVV10. The other methods didn't test that.", "eV": {"r²SCAN+rVV10": 0.0}}, {"quantity": "reaction energy", "definition": "The energy of the path's end less that of the reactants apart. It's negative where the step releases energy. The product is the minimum in which this path ends, and may not be the lowest.", "eV": {"r²SCAN+rVV10": -2.31, "HSE06-D3(BJ)": -2.26, "rev-vdW-DF2": -2.16, "RPBE": -1.94, "ωB97M-V": -2.27}, "agreement": "The slab's 4 methods with dispersion agree on the sign, and span 0.15 eV, or 6% of r²SCAN+rVV10's value. RPBE, without dispersion, has the same sign as r²SCAN+rVV10.", "zero_point_term_to_add_eV": {"r²SCAN+rVV10": 0.11}}], "notes": ["A separate search over sites and conformers found no product of this equation alone that lies more than 0.05 eV below this path's."], "states": {"about": "All of these are r²SCAN+rVV10's, unless a key names another method. An atom's number is its place in the cell, and a bonded neighbour is any atom within about 1.3 times the sum of the covalent radii, which at a saddle can be a mere contact. Energies count from the surface before the step, with any arriving gas far away. Stiff vibrations are the harmonic ones above 1300 cm⁻¹, of the atoms around the reacting bonds alone. A slab's gap and edges are those of the whole thin slab at its k-points, surface states and underside included, so they aren't the material's own. Those points omit Γ, so they can overstate even the slab's gap, and serve only to compare states. Where a molecule has no bound empty level, its LUMO is a state of its box. The dipole is the whole cell's, and is positive where its positive end is on top.", "in_order": [{"state": "the surface before the step", "is": "a minimum", "bonded_neighbours_Å": {"Sr81": "8 O at 2.56 to 2.76", "O94": "Ti62 1.92, Sr88 2.75, Sr82 2.76, Sr81 2.76, Sr86 2.76"}, "bader_charges_e": {"Sr81": 1.61, "O94": -1.39}, "gap_eV": {"r²SCAN+rVV10": 2.74, "HSE06-D3(BJ)": 3.88}, "band_edges_from_the_vacuum_eV": {"r²SCAN+rVV10": {"highest_filled": -4.13, "lowest_empty": -1.4}, "HSE06-D3(BJ)": {"highest_filled": -4.77, "lowest_empty": -0.89}}, "dipole_e_Å": 0.0}, {"state": "the arriving gas", "is": "a molecule of HF", "lengths_Å": {"F97–H98": 0.92}, "stiff_vibrations_per_cm": [4095], "bonded_neighbours_Å": {"F97": "H98 0.92", "H98": "F97 0.92"}, "bader_charges_e": {"F97": -0.72, "H98": 0.72}, "homo_lumo_gap_eV": {"r²SCAN+rVV10": 9.73, "HSE06-D3(BJ)": 10.74}}, {"state": "the path's start", "is": "no minimum, but the point from which DFT's free relaxation began, as the potential's search placed it", "energy_eV": -0.17, "lengths_Å": {"F97–H98": 0.92, "Sr81–F97": 4.42, "O94–H98": 3.05}}, {"state": "the path's end", "is": "a minimum", "energy_eV": -2.31, "lengths_Å": {"F97–H98": 1.59, "Sr81–F97": 2.47, "O94–H98": 0.98}, "stiff_vibrations_per_cm": [3326], "bonded_neighbours_Å": {"Sr81": "F97 2.47, O66 2.52, O69 2.67, O93 2.67, O77 2.73, O74 2.83, O89 2.84, O91 2.88", "O94": "H98 0.98, Ti62 2.24, Sr82 2.52, Sr86 2.53", "F97": "Sr81 2.47, Sr88 2.47", "H98": "O94 0.98"}, "bader_charges_e": {"Sr81": 1.64, "O94": -1.41, "F97": -0.86, "H98": 0.61, "sum over the atoms from the gas": -0.24}, "gap_eV": {"r²SCAN+rVV10": 2.73, "HSE06-D3(BJ)": 3.87}, "dipole_e_Å": -0.37, "other_bonds_since_the_reactants": "Sr88–F97 formed"}]}, "structures": {"about": "Positions in Å of the reacting groups and the atoms that hold them, with the vacuum along +z. The minima and saddles are r²SCAN+rVV10's. The slab is periodic in its plane, so two bonded atoms may be printed a cell apart.", "the path's start": "Ti62 2.75 8.26 11.92; Sr81 2.75 11.01 13.66; Sr82 2.75 5.50 13.65; Sr86 -0.01 8.26 13.65; Sr88 5.51 8.26 13.65; O94 2.75 8.27 13.89; F97 2.92 9.22 17.70; H98 2.84 8.80 16.88", "the path's end": "Ti62 2.74 8.25 11.82; Sr81 2.81 11.08 13.80; Sr82 2.70 5.45 13.66; Sr86 -0.07 8.22 13.67; Sr88 5.53 8.35 13.79; O94 2.42 7.93 14.01; F97 3.95 9.48 15.31; H98 2.93 8.45 14.67"}, "run_times": ["search for the step's paths with the learned potential PET-MAD and D3(BJ) (98 atoms): 462 s on 16 vCPUs (AMD EPYC).", "starts for a second search with the learned potential PET-MAD and D3(BJ) (98 atoms): 220 s on 8 vCPUs (Intel Xeon).", "searches for saddles and their ends with a learned potential, and not DFT (98 atoms): 3 s on one shared H100.", "r²SCAN+rVV10 relaxation, with the learned potential PET-MAD choosing the steps, 2 runs (96 to 98 atoms): 88 to 97 s each on 16 vCPUs (Intel Xeon, Intel Xeon 6975P-C).", "r²SCAN+rVV10 single point, with a search for lower electronic states, 4 runs (96 to 98 atoms): 232 to 682 s each on 16 vCPUs (AMD EPYC, Intel Xeon).", "r²SCAN+rVV10 relaxation of a molecule in the DFT code, with the learned potential PET-MAD choosing the steps (2 atoms): 11 s on 8 vCPUs (AMD EPYC).", "r²SCAN+rVV10 single point of a molecule in the DFT code, with a search for lower electronic states (2 atoms): 17 s on 8 vCPUs (AMD EPYC).", "r²SCAN+rVV10 search for saddles and their ends in the DFT code, with the learned potential PET-MAD choosing the steps (98 atoms): 491 s on 16 vCPUs (Intel Xeon).", "search for the lowest product with the learned potential PET-MAD and D3(BJ) (98 atoms): 347 s on 16 vCPUs (AMD EPYC).", "rev-vdW-DF2 single point of a molecule in the DFT code, with a search for lower electronic states (2 atoms): 9 s on 8 vCPUs (AMD EPYC).", "RPBE single point of a molecule in the DFT code, with a search for lower electronic states (2 atoms): 6 s on 8 vCPUs (AMD EPYC).", "HSE06-D3(BJ) single point of a molecule in the DFT code, with a search for lower electronic states (2 atoms): 12 s on 8 vCPUs (AMD EPYC).", "ωB97M-V single point of a molecule in the DFT code, with a search for lower electronic states (2 atoms): 30 s on 8 vCPUs (AMD EPYC).", "rev-vdW-DF2 single point, with a search for lower electronic states, 2 runs (96 to 98 atoms): 112 to 156 s each on 16 vCPUs (AMD EPYC).", "RPBE single point, with a search for lower electronic states, 2 runs (96 to 98 atoms): 116 to 118 s each on 16 vCPUs (AMD EPYC).", "HSE06-D3(BJ) single point, with a search for lower electronic states, 2 runs (96 to 98 atoms): 1,374 to 2,694 s each on 16 vCPUs (AMD EPYC, AMD EPYC 9755).", "a run of the DFT code that needed more memory, 2 runs (96 to 98 atoms): 3,587 to 5,654 s each on 16 vCPUs (AMD EPYC, Intel Xeon).", "ωB97M-V single point, with a search for lower electronic states, 2 runs (96 to 98 atoms): 2,273 to 2,396 s each on 32 vCPUs (Intel Xeon).", "r²SCAN+rVV10 force constants by finite differences in the DFT code, 2 runs (96 to 98 atoms): 757 to 864 s each on 16 vCPUs (AMD EPYC).", "r²SCAN+rVV10 force constants by finite differences in the DFT code (2 atoms): 25 s on 8 vCPUs (AMD EPYC)."]}